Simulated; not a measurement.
{"material": "amorphous SiO₂/largely crystalline HfO₂ with an oxide layer of 75% Ga and 25% Nd", "family": "dipole layers between amorphous silica and largely crystalline hafnia", "design": {"dopant": "Ga", "codopant": "Nd", "share": 25}, "added_cations_1e14_per_cm2": {"Ga": 5.44, "Nd": 1.81}, "method": "Learned potentials made this structure. NEP89 quenched the two films, and PET-MAD relaxed them, and then, with every mass set to 25 u, melted the middle of the stack at 5000 K, held it at 3200 K for 4.5 ps, cooled it to 1400 K in 9 ps and then to 100 K, and relaxed it. r²SCAN in our DFT code at 500 eV (PAW, Γ point, dipole correction) then relaxed it for up to 12 steps, towards 0.12 eV/Å. Atoms tagged 0 stayed where the potentials put them, and those tagged 2 moved as one body. The undoped stacks' and crystalline oxides' values were calculated beforehand in our DFT code, with the same PAW files. A threshold shift is the vacuum step of a blank, which is the same stack with a layer of HfO₂, less this stack's. The learned potential is poor for open 4f shells, so it melted La in place of Nd, and only the DFT relaxation tells the two apart. There Nd is trivalent, with its 4f electrons held in the core, so their levels are left out of the gap.", "check_against_measurements": "This method missed its check: for six elements, differences between mean shifts were 0.32 V off, where 0.25 was allowed and predicting no change gives 0.44. That supports a large change's direction, and not its size. The other quantities are unchecked. No measured shift was compared for Ga. No measured shift was compared for Nd.", "limits": "There is no silicon channel, gate metal or fixed charge, and the layer was put at the interface by hand. The potentials have no explicit long-range electrostatics. PET-MAD's energies favour large dipoles more than r²SCAN's do, so it probably exaggerates differences between layers. The slab's free faces can set its gap. The melt's height is fixed by an assumed volume for each oxide, which the added thickness mostly repeats.", "note": "This is one small glass. Its step scatters from glass to glass by 0.6 to 1.2 V, depending on the layer, so only the mean of many is a prediction. A state's shares are as our DFT code divides it among the atoms, and another division would give other shares.", "caution": "Some of these results are doubtful; see the notes after them.", "zero_of_the_shifts": "The blank only adds HfO₂ to HfO₂, which should shift nothing, yet its vacuum step lies 0.26 ± 0.05 V from that of the stack with no layer, for an unknown cause. So the zero of these shifts is unsure by about that much, and those from the blank were mostly more negative than the measured ones. This layer's mean shift is negative from the blank and positive from the stack with no layer, so the calculation doesn't show which way it moves a threshold.", "threshold_shift_of_all_cells_V": {"mean": -0.177, "standard_error": 0.075, "cells": 128, "mean_from_the_stack_with_no_layer": 0.088}, "r2SCAN": {"vacuum_step_hafnia_less_silica_eV": -2.385, "slab_gap_eV": 3.924, "highest_filled_state_shares": {"O": 0.95, "Si": 0.03, "Hf": 0.0, "Ga": 0.02, "Nd": 0.0}, "lowest_empty_state_shares": {"O": 0.57, "Si": 0.04, "Hf": 0.07, "Ga": 0.29, "Nd": 0.02}, "threshold_shift_V": 0.741, "largest_force_left_eV_per_angstrom": 0.052, "dopants": {"Ga": {"effective_coordination_number": 3.85, "oxygen_bond_angstrom": 1.842, "share_of_its_oxygens_on_Si": 0.58, "share_of_its_oxygens_on_Hf": 0.32}, "Nd": {"effective_coordination_number": 5.65, "oxygen_bond_angstrom": 2.365, "share_of_its_oxygens_on_Si": 0.33, "share_of_its_oxygens_on_Hf": 0.67}}, "Si_O_Si_bridges": 40, "oxygens_on_one_Si": 16, "O_O_bonds": 0}, "structure_from_the_learned_potentials": {"cell_angstrom": [10.5, 10.5, 29.0], "elements": "O O O O O O Si Si Si O O O Si O Si Si Si Si O O O O O Si O O O Si O O Si O O O Si O O O Si O O Si O O O O O Si Si O Si O O O O O Si O O Si O Si O Si Si Si O O Si O O O O Hf Hf O Hf Hf O O Hf O O O Hf O O O O O O O Hf O Hf O O O O O Hf Hf O O O Hf Hf Hf O Hf O Hf O O O Hf O Hf O O O O O Hf O O O O O Hf O O Hf O Hf O O O Hf O O Hf Hf O O Ga Ga O Ga O O Nd O Ga O Ga O O O O Nd O O Ga", "tags": "11001100000011010001100001110101101101101100000100001011100001010101011112222112122221212122212121222122211211112112121221211112221211111111221211111111111111111111", "positions_angstrom": [[8.67, 4.356, 12.093], [3.049, 5.458, 10.837], [2.245, 6.961, 6.163], [9.739, 0.756, 5.376], [2.939, 2.93, 11.289], [7.316, 10.412, 13.274], [4.377, 3.445, 6.944], [8.325, 4.834, 6.725], [2.793, 5.748, 7.092], [3.972, 4.904, 6.312], [1.731, 2.239, 9.015], [9.006, 8.667, 5.704], [3.722, 7.978, 12.452], [7.382, 8.261, 14.568], [6.05, 4.673, 8.953], [7.326, 0.691, 11.755], [5.438, 9.182, 6.781], [8.047, 7.608, 6.501], [8.058, 1.578, 7.147], [1.988, 4.621, 13.228], [4.055, 7.817, 10.839], [2.16, 9.079, 7.914], [0.265, 2.458, 6.953], [9.608, 6.411, 8.736], [4.755, 3.789, 8.505], [6.945, 3.948, 10.1], [10.125, 9.186, 12.824], [2.489, 1.638, 10.356], [3.973, 8.956, 6.106], [6.078, 4.621, 12.562], [6.451, 1.424, 7.025], [6.962, 2.232, 12.078], [4.106, 6.691, 13.319], [10.213, 9.863, 7.584], [9.86, 5.289, 11.512], [0.642, 4.385, 11.093], [1.187, 9.284, 5.506], [5.488, 6.011, 9.655], [2.346, 4.364, 14.796], [9.506, 5.06, 7.838], [9.25, 6.053, 10.237], [7.603, 2.737, 16.536], [5.422, 9.258, 8.424], [1.712, 4.614, 7.563], [3.032, 2.526, 6.831], [6.487, 8.022, 6.374], [5.645, 2.652, 6.313], [3.951, 6.466, 9.921], [9.346, 2.083, 6.287], [3.34, 6.514, 8.404], [2.411, 8.58, 6.378], [6.914, 4.845, 7.572], [4.497, 9.26, 13.154], [8.411, 7.38, 8.11], [0.441, 9.254, 10.056], [1.448, 0.926, 11.354], [2.187, 4.335, 11.619], [0.404, 7.352, 8.507], [8.251, 6.157, 5.788], [1.647, 2.975, 7.586], [6.047, 0.08, 6.221], [0.632, 7.821, 13.0], [5.942, 1.275, 8.558], [7.153, 3.817, 11.715], [10.173, 9.781, 5.963], [5.264, 0.105, 9.45], [8.738, 3.546, 5.803], [3.777, 0.67, 9.92], [0.667, 8.96, 8.528], [7.371, 9.483, 18.016], [2.084, 8.195, 12.432], [2.075, 9.38, 19.93], [1.703, 2.877, 15.286], [2.071, 4.419, 22.091], [9.068, 4.412, 22.097], [0.319, 0.277, 21.8], [0.324, 7.002, 23.192], [7.286, 7.999, 19.46], [5.598, 6.877, 19.558], [7.322, 5.528, 21.812], [9.078, 0.122, 18.294], [7.322, 0.279, 21.806], [5.573, 5.858, 23.624], [0.303, 2.999, 21.608], [3.82, 1.749, 23.192], [7.522, 1.484, 17.636], [2.069, 0.609, 23.609], [7.675, 3.967, 17.712], [5.568, 3.047, 23.577], [3.836, 1.354, 17.661], [2.079, 8.302, 23.556], [3.838, 8.251, 21.604], [0.315, 1.75, 23.191], [0.282, 9.445, 18.163], [3.829, 7.004, 23.192], [5.649, 9.402, 19.918], [9.075, 8.299, 23.569], [1.987, 5.376, 15.972], [2.075, 5.862, 23.615], [2.062, 3.049, 23.558], [5.574, 9.664, 22.088], [0.366, 7.968, 19.589], [9.071, 0.604, 23.617], [3.823, 0.279, 21.798], [5.579, 8.3, 23.567], [7.352, 2.829, 19.539], [5.577, 0.021, 18.09], [5.574, 4.413, 22.1], [7.432, 6.825, 17.649], [3.849, 2.738, 19.44], [2.084, 1.634, 19.592], [0.597, 8.536, 16.25], [5.565, 0.604, 23.615], [1.957, 4.163, 19.902], [5.638, 4.04, 19.874], [7.318, 1.75, 23.199], [5.644, 1.573, 19.439], [9.07, 9.663, 22.09], [9.131, 5.94, 15.976], [9.077, 5.857, 23.621], [3.828, 3.0, 21.611], [0.445, 6.898, 17.709], [3.826, 5.526, 21.807], [2.184, 0.08, 18.2], [9.045, 9.412, 19.963], [5.502, 10.375, 15.836], [3.607, 6.719, 17.809], [9.061, 3.047, 23.575], [7.316, 2.997, 21.614], [2.072, 9.668, 22.084], [9.074, 4.145, 19.902], [0.32, 5.525, 21.806], [3.843, 7.906, 19.502], [9.084, 1.588, 19.681], [0.337, 2.821, 19.51], [9.106, 6.872, 19.56], [8.999, 2.687, 15.74], [9.509, 9.686, 15.784], [2.083, 5.449, 18.067], [3.564, 3.985, 17.92], [0.318, 8.25, 21.606], [7.326, 7.004, 23.199], [9.17, 5.597, 17.934], [7.328, 8.248, 21.609], [3.896, 9.384, 18.125], [0.214, 2.775, 16.36], [5.896, 9.429, 14.297], [0.732, 7.625, 14.575], [5.138, 5.336, 13.892], [2.029, 6.813, 19.738], [6.207, 10.475, 10.795], [4.165, 1.767, 15.378], [1.979, 9.91, 16.279], [7.592, 6.798, 15.67], [8.814, 0.603, 11.205], [10.465, 10.432, 11.276], [3.972, 4.07, 14.721], [0.305, 1.467, 17.712], [6.054, 5.888, 15.383], [0.255, 4.102, 17.794], [5.457, 5.363, 17.618], [6.183, 2.825, 15.831], [10.364, 6.519, 12.447], [8.76, 9.481, 14.114]]}, "structure_after_r2SCAN": {"cell_angstrom": [10.5, 10.5, 29.0], "elements": "O O O O O O Si Si Si O O O Si O Si Si Si Si O O O O O Si O O O Si O O Si O O O Si O O O Si O O Si O O O O O Si Si O Si O O O O O Si O O Si O Si O Si Si Si O O Si O O O O Hf Hf O Hf Hf O O Hf O O O Hf O O O O O O O Hf O Hf O O O O O Hf Hf O O O Hf Hf Hf O Hf O Hf O O O Hf O Hf O O O O O Hf O O O O O Hf O O Hf O Hf O O O Hf O O Hf Hf O O Ga Ga O Ga O O Nd O Ga O Ga O O O O Nd O O Ga", "tags": "11001100000011010001100001110101101101101100000100001011100001010101011112222112122221212122212121222122211211112112121221211112221211111111221211111111111111111111", "positions_angstrom": [[8.808, 4.233, 12.001], [3.114, 5.524, 10.804], [2.245, 6.961, 6.163], [9.739, 0.756, 5.376], [3.04, 2.972, 11.141], [7.405, 10.398, 13.172], [4.377, 3.445, 6.944], [8.325, 4.834, 6.725], [2.793, 5.748, 7.092], [3.972, 4.904, 6.312], [1.731, 2.239, 9.015], [9.006, 8.667, 5.704], [3.776, 8.001, 12.35], [7.487, 8.193, 14.38], [6.05, 4.673, 8.953], [7.384, 0.716, 11.681], [5.438, 9.182, 6.781], [8.047, 7.608, 6.501], [8.058, 1.578, 7.147], [1.964, 4.579, 13.03], [4.146, 7.871, 10.754], [2.16, 9.079, 7.914], [0.265, 2.458, 6.953], [9.608, 6.411, 8.736], [4.755, 3.789, 8.505], [6.987, 3.91, 10.037], [10.197, 9.163, 12.711], [2.54, 1.638, 10.313], [3.973, 8.956, 6.106], [6.264, 4.746, 12.437], [6.451, 1.424, 7.025], [6.976, 2.24, 12.05], [4.151, 6.717, 13.229], [10.213, 9.863, 7.584], [9.92, 5.234, 11.386], [0.709, 4.4, 10.848], [1.187, 9.284, 5.506], [5.537, 6.028, 9.638], [2.46, 4.257, 14.525], [9.506, 5.06, 7.838], [9.18, 6.034, 10.209], [7.758, 2.641, 16.183], [5.422, 9.258, 8.424], [1.712, 4.614, 7.563], [3.032, 2.526, 6.831], [6.487, 8.022, 6.374], [5.645, 2.652, 6.313], [4.011, 6.508, 9.874], [9.346, 2.083, 6.287], [3.34, 6.514, 8.404], [2.411, 8.58, 6.378], [6.914, 4.845, 7.572], [4.548, 9.276, 13.046], [8.411, 7.38, 8.11], [0.483, 9.287, 10.051], [1.517, 0.979, 11.374], [2.23, 4.346, 11.436], [0.404, 7.352, 8.507], [8.251, 6.157, 5.788], [1.647, 2.975, 7.586], [6.047, 0.08, 6.221], [0.703, 7.794, 12.805], [5.942, 1.275, 8.558], [7.253, 3.802, 11.636], [10.173, 9.781, 5.963], [5.283, 0.093, 9.438], [8.738, 3.546, 5.803], [3.794, 0.64, 9.907], [0.667, 8.96, 8.528], [7.545, 9.359, 17.655], [2.15, 8.227, 12.279], [2.296, 9.252, 19.589], [1.889, 2.753, 15.018], [2.273, 4.282, 21.725], [9.27, 4.276, 21.731], [0.522, 0.141, 21.433], [0.527, 6.866, 22.826], [7.493, 7.89, 19.111], [5.798, 6.766, 19.241], [7.524, 5.391, 21.446], [9.259, -0.01, 17.894], [7.524, 0.142, 21.44], [5.776, 5.722, 23.257], [0.506, 2.862, 21.242], [4.023, 1.613, 22.826], [7.711, 1.371, 17.26], [2.272, 0.473, 23.243], [7.847, 3.85, 17.372], [5.77, 2.91, 23.211], [4.0, 1.264, 17.359], [2.282, 8.166, 23.189], [4.04, 8.115, 21.238], [0.518, 1.614, 22.825], [0.502, 9.355, 17.88], [4.031, 6.868, 22.826], [5.837, 9.278, 19.568], [9.277, 8.163, 23.203], [2.127, 5.275, 15.69], [2.277, 5.726, 23.249], [2.265, 2.912, 23.192], [5.777, 9.527, 21.722], [0.554, 7.834, 19.242], [9.273, 0.468, 23.251], [4.026, 0.142, 21.431], [5.781, 8.164, 23.201], [7.558, 2.688, 19.175], [5.765, -0.089, 17.732], [5.776, 4.277, 21.734], [7.63, 6.7, 17.359], [4.041, 2.628, 19.074], [2.265, 1.518, 19.262], [0.782, 8.486, 15.976], [5.768, 0.467, 23.249], [2.162, 4.036, 19.533], [5.836, 3.923, 19.518], [7.521, 1.614, 22.833], [5.845, 1.466, 19.074], [9.272, 9.527, 21.724], [9.243, 5.767, 15.636], [9.28, 5.72, 23.255], [4.031, 2.863, 21.245], [0.624, 6.792, 17.367], [4.028, 5.39, 21.441], [2.383, -0.024, 17.879], [9.222, 9.286, 19.593], [5.644, 10.346, 15.6], [3.827, 6.593, 17.484], [9.264, 2.911, 23.209], [7.519, 2.86, 21.248], [2.275, 9.532, 21.718], [9.272, 4.019, 19.546], [0.523, 5.388, 21.44], [4.039, 7.798, 19.145], [9.27, 1.46, 19.307], [0.518, 2.689, 19.145], [9.309, 6.741, 19.233], [9.152, 2.58, 15.375], [9.64, 9.637, 15.627], [2.304, 5.334, 17.731], [3.794, 3.876, 17.551], [0.521, 8.113, 21.24], [7.529, 6.868, 22.833], [9.373, 5.478, 17.589], [7.53, 8.112, 21.243], [4.082, 9.276, 17.769], [0.355, 2.659, 16.017], [6.005, 9.363, 14.098], [0.824, 7.505, 14.361], [5.198, 5.338, 13.72], [2.222, 6.694, 19.396], [6.25, 10.479, 10.768], [4.31, 1.744, 15.136], [2.157, 9.848, 15.947], [7.713, 6.665, 15.39], [8.878, 0.676, 11.143], [10.527, 10.5, 11.235], [4.071, 3.97, 14.375], [0.485, 1.355, 17.36], [6.122, 5.836, 15.216], [0.434, 3.979, 17.447], [5.681, 5.26, 17.426], [6.324, 2.762, 15.517], [10.456, 6.486, 12.267], [8.836, 9.438, 13.972]]}, "notes_on_the_results": {"known_limit": "Where our DFT code holds a lanthanide's 4f shell in the core, it uses pslibrary's PAW files with an added f projector. That projector was set by agreement with VASP, so a repeat in VASP isn't wholly independent. "}, "run_times": ["melt and quench of 2 cells with the learned potential PET-MAD, 64 runs (164 atoms): 2,640 to 5,559 s each on 4 vCPUs (AMD EPYC, Intel Xeon).", "r²SCAN relaxation in our DFT code, 128 runs (164 atoms): 117 to 1,167 s each on 16 vCPUs (AMD EPYC, Intel Xeon).", "HSE06 single point in our DFT code, 4 runs (164 atoms): 481 to 775 s each on 16 vCPUs (AMD EPYC, Intel Xeon)."]}